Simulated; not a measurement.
{"formula": "Tl2Pb2TeO6", "space_group": "C2/m", "property": "effective masses", "method": {"name": "r²SCAN without spin–orbit coupling or phonons, as the bare bands' conductivity masses, averaged over each edge's carriers at 300 K", "program": "The DFT code and BoltzTraP2 26.3.1", "known_error": "Without spin–orbit coupling, masses in compounds of Tl, Pb, Bi, Po or At can be far off, and in our tests on two lead chalcogenides were about four times the measured ones or more."}, "notes": ["A carrier's mass is the harmonic mean over directions.", "The distance to the next band is the least at one k-point, among the states within 0.1 eV of the edge.", "Spin–orbit coupling on its heavy atoms can change the masses markedly.", "The remaining notes are on the crystal's structure and ground state.", "The gap in r²SCAN is typically 20 to 30% too narrow, by our tests.", "With spin–orbit coupling a gap in r²SCAN is usually too narrow, so it needn't be nearer the real one than the gap without."], "values": {"electron_mass_mₑ": 0.7, "electron_masses_by_direction_mₑ": {"along b": 0.57, "at 18° from the normal to the ab plane": 0.77, "at 18° from a": 0.81}, "electron_density_of_states_mass_mₑ": 0.74, "effective_density_of_conduction_states_at_300_K_per_cm3": 1.6e+19, "conduction_bottom_at": "Γ", "distance_to_the_next_conduction_band_eV": 0.91, "hole_mass_mₑ": 1.1, "hole_masses_by_direction_mₑ": {"along b": 0.59, "at 4° from the normal to the bc plane": 1.2, "at 4° from c": 9.9}, "hole_density_of_states_mass_mₑ": 1.7, "effective_density_of_valence_states_at_300_K_per_cm3": 5.8e+19, "valence_top_at": "Γ", "distance_to_the_next_valence_band_eV": 0.12}, "structure": {"cell": {"a": 6.719, "b": 10.095, "c": 6.424, "beta": 103.22}, "sites": [["Tl", "4g", 0, 0.1779, 0], ["Pb", "4h", 0, 0.334, 0.5], ["Te", "2c", 0, 0, 0.5], ["O", "4i", 0.1482, 0, 0.2729], ["O", "8j", 0.1768, 0.1409, 0.6476]], "relaxed_in": "r²SCAN", "starting_structure": "a calculated one from the Alexandria database"}, "ground_state": {"method": "r²SCAN", "program": "dft", "energy_above_hull_meV_per_atom": 76, "magnetic_order": "none"}, "run_times": {"this_property": ["r²SCAN single point with band energies (11 atoms, 45 k-points, bands at 72 k-points): 12 s on 4 vCPUs (Intel Xeon).", "r²SCAN single point with band energies, 4 runs (11 atoms, 45 k-points): from 8 s (bands at 260 k-points) to 19 s (bands at 320 k-points) on 16 vCPUs (Intel Xeon), summing to 53 s.", "BoltzTraP2, band interpolation and Boltzmann transport (11 atoms, 3 bands, 590 irreducible k-points): 4 s on 4 vCPUs (AMD EPYC).", "Together these used 15 vCPU-minutes."]}}